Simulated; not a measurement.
{"formula": "SrMg2InSn", "space_group": "I4mm", "property": "orbital make-up of the electronic states", "method": {"name": "r²SCAN, with Löwdin's projections of the states", "program": "our DFT code", "known_error": "In our tests on 61 crystals, our DFT code and VASP agreed within 0.05 eV on a centre and 1 point on a share nine times in ten, but another choice of orbitals often changes a share by 10 to 60% of itself, and typically moves a centre by 0.1 eV, or by 0.3 for an early metal's d and 0.7 for a metal's p."}, "notes": ["Our DFT code projects the states on free atoms' orbitals, made orthogonal by Löwdin's method, and our own script averages over energy, so counts and shares are approximate.", "A shell's centre is the mean energy of the middle 80% of its filled states, over all its element's atoms, and its marks are the means around their 10% and 90% points. Its count includes its share of the bonds, so a formally empty shell has one too.", "Energies are from the Fermi level, and states are counted down to −17 eV. A shell may have gaps between its marks, so its centre is a mean and needn't be a level. Weight in a distant band can pull a mark far out, and the centre too.", "Densities of states are of both spins, and are converged to about 5%, except beside narrow peaks and in dips. Those at the Fermi level are averaged over about 0.1 eV, so beside a steep edge they take in its tail.", "The rest of the states lies in shells that aren't named, such as most elements' outer s, or in no orbital, as between the atoms. Most metals' empty p shells aren't projected on, so their neighbours' counts and shares take in part of that weight.", "The empty d shell of Sr is projected on for the shares, and not for the counts.", "The d shell of Sr is wide enough to take in part of the neighbours' states, so its weight at the Fermi level can be too high.", "These states are calculated without spin–orbit coupling, which would split In 5p and Sn 5p."], "values": {"filled_shells": {"In 5s": {"electrons_per_atom": 1.5, "centre_eV": -5.83, "lower_mark_eV": -8.0, "upper_mark_eV": -2.5}, "In 5p": {"electrons_per_atom": 3.3, "centre_eV": -1.97, "lower_mark_eV": -4.9, "upper_mark_eV": -0.5}, "Sn 5s": {"electrons_per_atom": 1.6, "centre_eV": -7.65, "lower_mark_eV": -8.5, "upper_mark_eV": -3.9}, "Sn 5p": {"electrons_per_atom": 4.0, "centre_eV": -2.24, "lower_mark_eV": -4.5, "upper_mark_eV": -0.9}}, "states_at_the_fermi_level_per_eV_per_atom": 0.24, "mean_states_per_eV_per_atom_in_ranges_from_the_fermi_level": {"−1.5 to 0 eV": 0.45, "−0.3 to 0 eV": 0.23, "0 to 0.3 eV": 0.26, "0 to 1.5 eV": 0.36}, "shares_at_the_fermi_level_percent": {"In 5p": 48, "Sr 4d": 20, "Sn 5p": 17, "In 5s": 2, "Sn 5s": 1, "the rest": 13}, "states_at_the_fermi_level_per_eV_per_atom_of_its_element": {"Sr 4d": 0.23, "In 5s": 0.023, "In 5p": 0.56, "Sn 5s": 0.017, "Sn 5p": 0.2}}, "structure": {"cell": {"a": 4.709, "c": 12.603}, "sites": [["Sr", "2a", 0, 0, 0], ["Mg", "4b", 0, 0.5, 0.2474], ["In", "2a", 0, 0, 0.3843], ["Sn", "2a", 0, 0, 0.6094]], "relaxed_in": "r²SCAN", "starting_structure": "a calculated one from the Open Quantum Materials Database"}, "ground_state": {"method": "r²SCAN", "program": "our DFT code", "energy_above_hull_meV_per_atom": 0, "magnetic_order": "none"}, "notes_on_the_results": {"notes": ["Within 1.5 eV of the Fermi level the density of states, per eV and atom and averaged over about 0.1 eV, is highest (0.78) at −1.25 eV. It stays above half of that from −2.53 to −0.78 eV, which reaches beyond those 1.5 eV. Within 1.5 eV of the Fermi level it is lowest (0.22) at −0.20 eV."]}, "run_times": {"this_property": ["Our DFT code, r²SCAN single point with density of states, 2 runs (5 atoms, 8×8×8 k-mesh, 15×15×15 k-mesh for the density of states): 65 to 70 s each on 4 vCPUs (AMD EPYC).", "Of these, the runs added for the analysis of the shells (methods run: r²SCAN) used 4.7 vCPU-minutes.", "Of these, the runs added for the analysis of the Fermi level (methods run: r²SCAN) used 4.3 vCPU-minutes.", "A calculation may also rest on runs that weren't added for it."]}}